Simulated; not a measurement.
{"formula": "Ca16Si17N34", "space_group": "F-43m", "property": "barrier to an atom's migration", "of": {"atom": "Ca", "mechanism": "vacancy", "path": "the easiest"}, "method": {"name": "r²SCAN in a supercell, on paths from nudged elastic bands in the learned potential PET-OMat", "program": "The DFT code, with UPET 0.3.1 and ASE 3.30 for the paths", "known_error": ""}, "notes": ["The barrier is the least energy, above the lowest form of one isolated vacancy, at which the hops that were found join into an endless path. The energy to make the vacancy, its binding to other defects, and zero-point motion are left out.", "The supercell has 67 atoms and repeats every 10.6 Å, with the crystal's lattice held. The vacancy is neutral, since the crystal is a metal.", "The potential's own figures and the size corrections come from structures that the learned potential PET-OMat relaxed and DFT didn't. The potential was trained on PBE.", "Each energy has its own size correction, for the strain between the defect and its periodic copies, which the potential finds in a cell of 268 atoms.", "An element's sites are numbered in the order in which the structure lists them.", "The search follows a limited number of forms and hops, and can miss a lower path.", "Fixed settings of the search for hops, unless a run says otherwise: BFGS relaxes the defect's forms to 0.015 eV/Å or for 150 steps, whichever comes first. Each hop is first relaxed halfway along, in up to 5 of the roomiest ways past the atoms in between. Only hops that may bear on a barrier, and a few more, get a band, by one of those ways. Another way gets one only if its middle lies below that band's top, so a lower way can be missed. A band starts with 5 to 9 images between its ends, and has springs of 1 eV/Å² and the improved tangent. FIRE moves it to 0.3 eV/Å or for 25 steps, and then, with its top image climbing and looser limits for the others, to 0.04 eV/Å or for 80 steps. A band that passes a resting place is split there. A top image that hasn't settled is then moved on its own, by BFGS. A hop is given up if its ends relax to other places, if over 0.12 eV/Å is left on its top image, or if an atom jumps over 2.2 Å between images. In a larger cell BFGS relaxes each form and saddle to 0.01 eV/Å or for 110 steps, with a saddle kept from moving along its unstable mode, or along its band if none is found. It counts as lost there if its fastest atom's distance to one of its 4 nearest neighbours changes by over 0.3 Å. Any band still running 120 minutes into the search is stopped, and so is any relaxation at 180 minutes.", "Fixed settings of the denser bands in PET-OMat: up to 12 hops that still have no saddle, and may decide the easiest path or the barrier that was asked for, get such bands from two starts, and keep the lower. Those have 7 to 35 images between their ends, whatever number the run has set, and springs of 5 eV/Å². FIRE moves them whole for up to 250 steps, and only then do their top images climb, by BFGS. They are given up 220 minutes into the search, and in this potential the search's other two limits on time are 180 minutes longer than usual.", "Fixed settings of DFT's correction of a hop: it takes up to 10 quasi-Newton steps, which start from the potential's force constants and move no atom over 0.2 Å. They end once the next is predicted to change the energy by under 0.02 eV, or 0.06 after the last that is allowed, and that change is added. A saddle whose first forces reach 0.15 eV/Å (rms) is also tested by a step off it, if any step is left."], "caution": "Some of these results are doubtful; see the notes after them.", "structure": {"cell": {"a": 14.994}, "sites": [["Ca", "16e", 0.4229, 0.4229, 0.4229], ["Ca", "24f", 0.2117, 0, 0], ["Ca", "24g", 0.503, 0.25, 0.25], ["Si", "4a", 0, 0, 0], ["Si", "16e", 0.1346, 0.1346, 0.1346], ["Si", "16e", 0.3196, 0.3196, 0.3196], ["Si", "16e", 0.6366, 0.6366, 0.6366], ["Si", "16e", 0.8224, 0.8224, 0.8224], ["N", "4c", 0.25, 0.25, 0.25], ["N", "4d", 0.75, 0.75, 0.75], ["N", "16e", 0.0682, 0.0682, 0.0682], ["N", "16e", 0.5728, 0.5728, 0.5728], ["N", "48h", 0.1161, 0.1161, 0.2493], ["N", "48h", 0.1157, 0.1157, 0.75]], "relaxed_in": "r²SCAN", "starting_structure": "a calculated one from the Materials Project"}, "values": {"barrier_eV": 2.06, "path_crosses_the_crystal": "in all three directions", "hops_calculated_in_DFT": [{"between": "Ca1 and Ca3", "length_Å": 3.86, "direction": "along ⟨221⟩", "saddle_above_the_lowest_form_eV": 2.06}], "neighbours_of_the_moving_atom": {"at_the_limiting_saddle": "5 N at 2.34 to 2.44 Å and 2 Si at 2.53 to 2.73 Å", "nearest_other_atom_there": "Ca at 3.18 Å", "nearest_N_there_had_they_not_moved": "2.13 to 2.36 Å", "nearest_N_when_it_is_on_its_lattice_site": "8 at 2.63 to 2.69 Å"}, "size_correction_in_the_barrier_eV": 0.08, "by_the_learned_potential_alone": {"barrier_eV": 2.04, "energies_along_the_limiting_hop_without_size_correction_eV": [0.0, 0.29, 1.01, 1.75, 1.96, 1.75, 1.06, 0.81, 0.76], "limiting_hop_bows_by_Å": 0.5}}, "ground_state": {"method": "r²SCAN", "program": "dft", "energy_above_hull_meV_per_atom": 48, "magnetic_order": "ferromagnetic"}, "notes_on_the_results": {"notes": ["As the potential relaxes it, without DFT, the vacancy is lowest at Ca1. It is 0.72 eV higher at Ca3 and 1.36 eV higher at Ca2.", "The path also needs 1 other kind of hop, with a lower saddle, which this calculation left to the potential. Only hops between Ca's own sites were tried, though in an alloy a path through another element's may be lower.", "The supercell's net moment is 3.5 μB with the vacancy at rest, and 2.6 at the saddle. Each was started from one pattern of spins, and other states of the spins or orbitals, which weren't searched, could shift the barrier.", "On the potential's vacancy and saddle, r²SCAN found forces of 0.19 eV/Å (rms). Relaxing them in r²SCAN moved atoms by up to 0.13 Å. That took 1 step for the vacancy and 2 steps for the saddle.", "Of 7 candidate hops, the potential has a finished band for 3. The search dropped 2 of the 7 beforehand, for lying over about 5 eV halfway or for sliding to another resting place. With no correction for the cell's size, it has the limiting hop's top at 1.96 eV. The lowest hop that this calculation left to the potential is one from Ca1 to Ca1, of 3.27 Å along ⟨110⟩, with its top at 1.17 eV. Those with no finished band include one from Ca3 to Ca2, of 3.79 Å, whose roughly relaxed middle lies at 2.90 eV.", "To the potential this lattice is squeezed, with a mean pressure of 2.5 GPa, which can shift its own values. PET-OMat takes no spins as input, and learned mostly from parallel ones.", "In the supercell the potential has 1.96 eV for the saddle that limits its own easiest path, and on the same structures, with no atom moved, a second potential, MACE-MPA-0, has 1.50 eV.", "The remaining notes are on the crystal's structure and ground state.", "DFT often gives a metal weak moments that the real one lacks, so this one's may not be real.", "The ground state's Fermi level lies about 0.4 eV below a gap of about 3.0 eV, with 2 holes between them for every 67 atoms. A functional without exact exchange, or a high symmetry, can spread out a carrier that the real crystal traps."]}, "run_times": {"this_property": ["The learned potential PET-OMat, relaxations and nudged elastic bands for a vacancy's hops, then single points of the smaller cell in MACE-MPA-0 (66 atoms, at least 3 paths, minima and saddles relaxed again with 267 atoms): 3.8 min on 16 vCPUs (AMD EPYC).", "The learned potential PET-OMat, finite-difference Hessian to precondition DFT's steps, 2 runs (66 atoms): 41 to 49 s each on 4 vCPUs (Intel Xeon).", "r²SCAN single point, 6 runs (66 atoms, 4×4×4 k-mesh, spin-polarised): 57 s to 4.3 min each on 16 vCPUs, summing to 15 min.", "Together these used 5.1 vCPU-hours."]}}